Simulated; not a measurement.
{"formula": "SrSb2S4", "space_group": "Cc", "property": "Bader charges", "method": {"name": "r²SCAN+rVV10, with Bader's analysis of the density", "program": "our DFT code", "known_error": "In our tests on over 100 crystals, our DFT code's and VASP's mean charges of an element differed by 0.01 e in the median, and by about 0.3 e at most, in perchlorates, where our DFT code's match a calculation with all the electrons."}, "notes": ["Sites are numbered by element in the order of the structure's list, and are given only where an element's atoms differ by 0.05 e or more.", "A Bader charge is not an oxidation state: in a salt it's usually smaller, and in an alloy it also counts how the atoms share the space.", "Our own script averages the atoms' charges, and gives any maximum of the density on a bond between two like atoms of a non-metal or metalloid to those atoms.", "The values leave out spin–orbit coupling.", "The remaining notes are on the crystal's structure and ground state.", "The gap in r²SCAN+rVV10 is typically 20 to 30% too narrow, by our tests."], "values": {"mean_charges_e": {"Sr": 1.56, "Sb": 1.27, "S": -1.03}, "charges_of_unlike_sites_e": {"S1": -1.04, "S2": -0.99, "S3": -1.07, "S4": -1.01}, "mean_basin_volumes_Å3": {"Sr": 19.0, "Sb": 22.0, "S": 28.9}}, "structure": {"cell": {"a": 8.847, "b": 12.286, "c": 7.876, "beta": 123.42}, "sites": [["Sr", "4a", 0, 0.1253, 0], ["Sb", "4a", 0.0154, 0.4885, 0.2365], ["Sb", "4a", 0.3263, 0.2528, 0.8477], ["S", "4a", 0.1117, 0.2628, 0.3647], ["S", "4a", 0.2446, 0.0547, 0.7671], ["S", "4a", 0.2733, 0.4795, 0.087], ["S", "4a", 0.4119, 0.1942, 0.2023]], "relaxed_in": "r²SCAN+rVV10", "starting_structure": "a calculated one from the Alexandria database"}, "ground_state": {"method": "r²SCAN+rVV10", "program": "our DFT code", "energy_above_hull_meV_per_atom": 69, "magnetic_order": "none"}, "notes_on_the_results": {"notes": ["The remaining notes are on the crystal's structure and ground state.", "The crystal lies 69 meV per atom above another structure of this formula, one built by analogy with a form of BaSb₂S₄, in space group P2_1/c."]}, "run_times": {"this_property": ["Our DFT code, r²SCAN+rVV10 single point with Bader charges (14 atoms, 105 k-points): 19 s on 16 vCPUs (AMD EPYC)."]}}